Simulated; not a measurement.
{"formula": "KLi2I3", "space_group": "P-4m2", "property": "Bader charges", "method": {"name": "r²SCAN+rVV10, with Bader's analysis of the density", "program": "our DFT code", "known_error": "In our tests on over 100 crystals, our DFT code's and VASP's mean charges of an element differed by 0.01 e in the median, and by about 0.3 e at most, in perchlorates, where our DFT code's match a calculation with all the electrons."}, "notes": ["A Bader charge is not an oxidation state: in a salt it's usually smaller, and in an alloy it also counts how the atoms share the space.", "Our own script averages the atoms' charges, and gives any maximum of the density on a bond between two like atoms of a non-metal or metalloid to those atoms.", "The values leave out spin–orbit coupling.", "The remaining notes are on the crystal's structure and ground state.", "The gap of a halide in r²SCAN+rVV10 is typically 25 to 35% too narrow, by our tests.", "With spin–orbit coupling a gap in r²SCAN+rVV10 is usually too narrow, so it needn't be nearer the real one than the gap without."], "structure": {"cell": {"a": 4.347, "c": 10.796}, "sites": [["K", "1a", 0, 0, 0], ["Li", "2g", 0, 0.5, 0.3473], ["I", "1d", 0, 0, 0.5], ["I", "2f", 0.5, 0.5, 0.1891]], "relaxed_in": "r²SCAN+rVV10", "starting_structure": "a calculated one, made by putting other elements into a structure from the Materials Project or the Crystallography Open Database and relaxing it with the learned potential PET-OMat"}, "values": {"mean_charges_e": {"K": 0.84, "Li": 0.89, "I": -0.87}, "mean_basin_volumes_Å3": {"K": 23.4, "Li": 4.1, "I": 57.4}}, "ground_state": {"method": "r²SCAN+rVV10", "program": "our DFT code", "energy_above_hull_meV_per_atom": 20, "magnetic_order": "none"}, "run_times": {"this_property": ["Our DFT code, r²SCAN+rVV10 single point with Bader charges (6 atoms, 196 k-points): 12 s on 4 vCPUs (Intel Xeon)."]}}